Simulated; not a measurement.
{"formula": "Rb2UBr4F2", "space_group": "C2/m", "property": "effective masses", "method": {"name": "r²SCAN+U without spin–orbit coupling or phonons, as the bare bands' conductivity masses, averaged over each edge's carriers at 300 K", "program": "The DFT code and BoltzTraP2 26.3.1"}, "notes": ["A carrier's mass is the harmonic mean over directions.", "The distance to the next band is the least at one k-point, among the states within 0.1 eV of the edge.", "A density-of-states mass is that of one band with both spins which would hold as many carriers.", "The moments are held in their order, which a real crystal may have lost at 300 K. Another order, even of nearly the same energy, can halve or double a heavy mass.", "Values are capped at 50 mₑ. A heavier mass is only rough, and the interpolation's noise can make it far too light.", "These masses can depend strongly on the U, and with the same U two codes differed by a quarter in one of our tests. Real carriers in such a crystal may hop as small polarons, which are left out.", "In reality an actinide's 5f bands are much changed by spin–orbit coupling and by correlation, which are left out, so the figures for any edge that is made of them are only a rough guide.", "Coordinates of k are in the reciprocal axes of the conventional cell.", "The remaining notes are on the crystal's structure and ground state.", "The ground state's moments on uranium are the spins alone, without the orbital moments that spin–orbit coupling brings. The real moments on uranium, and their order, may be quite different, or they may vanish.", "In our tests on UO₂, CeO₂ and CeF₃, the gap in r²SCAN+U was about 1 to 3 eV too narrow (against the measured gaps in Chen and Kaltsoyannis, J. Phys. Chem. C 126, 11426, 2022; Lukens et al., Chemical Science, 2023; and Itoh et al., Journal of Luminescence, 2009).", "With spin–orbit coupling a gap in r²SCAN+U is usually too narrow, so it needn't be nearer the real one than the gap without.", "r²SCAN+U can choose the wrong magnetic order, or give one to a crystal that really has none."], "caution": "Some of these results are doubtful; see the notes after them.", "values": {"electron_mass_mₑ": "over 50", "electron_masses_by_direction_mₑ": {"along b": "over 50", "at 8° from a": "over 50", "at 8° from the normal to the ab plane": "over 50"}, "electron_density_of_states_mass_mₑ": 23, "effective_density_of_conduction_states_at_300_K_per_cm3": 2.7e+21, "conduction_bottom_at": "zone-boundary point k = (1, 0, 0)", "distance_to_the_next_conduction_band_of_its_spin_eV": 0.0, "distance_to_the_conduction_bottom_of_the_other_spin_eV": 0.63, "hole_mass_mₑ": 4.6, "hole_masses_by_direction_mₑ": {"along b": 2.9, "at 17° from the normal to the ab plane": 5.1, "at 17° from a": 9.2}, "hole_density_of_states_mass_mₑ": 2.4, "effective_density_of_valence_states_at_300_K_per_cm3": 9.5e+19, "valence_top_at": "zone-boundary point k = (0, 0, 0.5)", "distance_to_the_next_valence_band_of_its_spin_eV": 0.22, "distance_to_the_valence_top_of_the_other_spin_eV": 0.96}, "structure": {"cell": {"a": 12.112, "b": 8.076, "c": 5.878, "beta": 100.73}, "sites": [["Rb", "4i", 0.3315, 0, 0.6783], ["U", "2a", 0, 0, 0], ["Br", "8j", 0.1069, 0.2574, 0.7897], ["F", "4i", 0.1367, 0, 0.2723]], "relaxed_in": "r²SCAN+U (U = 1 eV on uranium)", "starting_structure": "a calculated one, made by putting other elements into a structure from the Materials Project or the Crystallography Open Database and relaxing it with the learned potential PET-OMat"}, "ground_state": {"method": "r²SCAN+U", "program": "dft", "energy_above_hull_meV_per_atom": 28, "magnetic_order": "ferromagnetic", "kind_of_order_is_decided_in_this_method": false}, "notes_on_the_results": {"notes": ["Electrons, whose edge lies at the zone-boundary point k = (1, 0, 0): 61 mₑ along b, 130 at 8° from a and 300 at 8° from the normal to the ab plane, with a harmonic mean of 110. Their density-of-states mass, that of one band with both spins which would hold as many carriers as all their valleys do, is 22.8 mₑ. At the edge's own wavevector, the next band of its spin lies 0.01 eV higher. Among the states within 0.1 eV of the edge, that vertical distance falls to zero. The other spin's edge lies about 0.63 eV higher.", "HSE06 puts the conduction bottom near k = (0, 0.67, 0), so the electrons' masses may differ from these.", "The remaining notes are on the crystal's structure and ground state.", "The magnetic order is undecided, since the lowest states are too close to rank with confidence.", "The gap depends on the order: in r²SCAN+U and on the same k-points, another state, with opposed spins and no net moment, has a gap that is 0.05 eV wider."], "on_the_method": {"known_error": "We have no test on magnets or on bands as narrow as its electrons' and holes', whose masses depend strongly on the functional and the U, and whose real carriers often hop as small polarons."}}, "run_times": {"this_property": ["r²SCAN+U single point with band energies, 5 runs (9 atoms, 144 k-points, spin-polarised): from 25 s (bands at 1 k-point) to 99 s (bands at 320 k-points) on 16 vCPUs (Intel Xeon), summing to 5.1 min.", "BoltzTraP2, band interpolation and Boltzmann transport (9 atoms, 6 bands, 258 irreducible k-points): 4 s on 4 vCPUs (AMD EPYC).", "Together these used 82 vCPU-minutes."]}}